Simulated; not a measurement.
{"formula": "PtCd", "space_group": "P4/mmm", "property": "plasma frequency and Fermi velocity", "method": {"name": "r²SCAN", "program": "The DFT code and BoltzTraP2 26.3.1", "known_error": "In our tests on 28 metals, its plasma frequencies missed the measured ones by 13% in the median and were mostly too high, most of all in the magnets Fe and FeSn, at 1.7 and 2.6 times the measured."}, "notes": ["BoltzTraP2 interpolated the bands from 510 irreducible k-points. The sums over the Fermi surface are at 300 K, without spin–orbit coupling. The plasma frequency is Drude's, unscreened. All electrons are taken to have one mean free path λ, which isn't calculated. Correlations that make electrons heavier are left out."], "values": {"plasma_frequency_eV": 7.28, "rms_fermi_velocity_1e5_m_per_s": 11.5, "resistivity_times_mean_free_path_1e-16_ohm_m2": 11.3, "lowest_plasma_frequency_eV": 6.76, "highest_plasma_frequency_eV": 8.22, "resistivity_times_mean_free_path_along_best_axis_1e-16_ohm_m2": 9.36, "resistivity_times_mean_free_path_along_worst_axis_1e-16_ohm_m2": 12.7}, "structure": {"cell": {"a": 2.978, "c": 3.838}, "sites": [["Pt", "1a", 0, 0, 0], ["Cd", "1d", 0.5, 0.5, 0.5]], "relaxed_in": "r²SCAN", "starting_structure": "a calculated one from the Materials Project"}, "ground_state": {"method": "r²SCAN", "program": "dft", "energy_above_hull_meV_per_atom": 0, "magnetic_order": "none"}, "notes_on_the_results": {"notes": ["The plasma frequency is 6.76 eV in the ab plane and 8.22 along c, with a root mean square of 7.28. On their own k-mesh, these sums have 0.26 states per eV and atom at the Fermi level.", "The resistivity times λ is 12.7 × 10⁻¹⁶ Ω m² in the ab plane and 9.36 along c, with a harmonic mean of 11.3."]}, "run_times": {"this_property": ["r²SCAN single point with band energies, 3 runs (2 atoms, 1,280 k-points): from 6 s (bands at 196 k-points) to 9 s (bands at 320 k-points) on 4 vCPUs (AMD EPYC), summing to 24 s.", "BoltzTraP2, band interpolation and Boltzmann transport, 2 runs (2 atoms, 3 bands): 6 s (510 irreducible k-points) and 7 s (196 irreducible k-points) on 4 vCPUs (AMD EPYC).", "Together these used 2.5 vCPU-minutes."]}}